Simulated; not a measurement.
{"formula": "BaAu2Se2", "space_group": "I4_1/amd", "property": "relaxed structure and formation energy", "method": {"name": "r²SCAN+rVV10", "program": "our DFT code", "known_error": "On compounds with a large volume per atom in our tests, it missed measured formation enthalpies by 0.06 eV per atom and volumes by 1.7% on average. Its competing phases and elements may have used one too. Put on one zero, their energies agreed within 0.13 meV per atom in nine of ten, but about one magnetic run in fifty ended in another state."}, "notes": ["A learned potential took the relaxation's first steps, and DFT finished it. No distortion of lower symmetry was looked for, except any that an order of spins or orbitals brings, so the crystal may be unstable against one.", "The values with spin–orbit coupling rest on a further run, with no atom moved. All the others leave it out. In our tests on six compounds, our DFT code and VASP differed by 0.01 eV per atom on average in the coupling's effect on the formation energy.", "The hull is built from a list of measured and predicted phases of these elements, in the same method. Most of those were relaxed by a learned potential and then loosely by DFT, which in a few left the potential's cell as it was.", "In our tests the cohesive energies of 22 transition metals missed by 0.4 eV per atom on average, and a compound carries its elements' errors in proportion.", "The formation energy is relative to bcc Ba, fcc Au and trigonal Se.", "The gap in r²SCAN+rVV10 is typically 20 to 30% too narrow, by our tests."], "caution": "Some of these results are doubtful; see the notes after them.", "structure": {"origin_choice": 2, "cell": {"a": 6.562, "c": 13.436}, "sites": [["Ba", "4a", 0, 0.75, 0.125], ["Au", "8d", 0, 0, 0.5], ["Se", "8e", 0, 0.25, 0.1169]], "relaxed_in": "r²SCAN+rVV10", "before_relaxation": {"source": "a calculated one, made by putting other elements into a structure from the Materials Project or the Crystallography Open Database and relaxing it with the learned potential PET-OMat", "space_group": "I4_1/amd", "origin_choice": 2, "cell": {"a": 6.744, "c": 13.597}, "sites": [["Ba", "4a", 0, 0.75, 0.125], ["Au", "8d", 0, 0, 0.5], ["Se", "8e", 0, 0.25, 0.1198]]}}, "values": {"formation_energy_eV_per_atom": -0.971, "energy_above_hull_meV_per_atom": 22, "cohesive_energy_eV_per_atom": 4.02, "band_gap_eV": 1.62, "gap_is_direct": true, "least_direct_gap_eV": 1.62, "density_g_per_cm3": 7.91, "volume_Å3_per_atom": 28.92, "magnetic_order": "none", "formation_energy_with_spin_orbit_eV_per_atom": -0.95, "band_gap_with_spin_orbit_eV": 1.54, "least_direct_gap_with_spin_orbit_eV": 1.54, "dimensions_of_bonding": 3, "is_polar": false, "nearest_neighbours_Å": {"Au–Se": 2.43, "Ba–Se": 3.25}, "neighbours": {"Ba": "6 Se (2 at 3.25 and 4 at 3.28 Å) [BaSe₆ octahedron]", "Au": "2 Se at 2.43 Å (180° apart)", "Se": "2 Au at 2.43 Å (85° apart) and 3 Ba (1 at 3.25 and 2 at 3.28 Å)"}, "shortest_distances_of_other_pairs_Å": {"Au–Au": 3.28}, "lowest_mixture_of_other_formulas": [{"formula": "AuSe", "space_group": "C2/m", "share_of_atoms": 0.4, "formation_energy_eV_per_atom": -0.088, "structure_is_from": "the Materials Project"}, {"formula": "BaSe", "space_group": "Fm-3m", "share_of_atoms": 0.4, "formation_energy_eV_per_atom": -2.395, "structure_is_from": "the Materials Project"}, {"formula": "Au", "share_of_atoms": 0.2}], "energy_above_that_mixture_meV_per_atom": 22}, "notes_on_the_results": {"notes": ["In a separate calculation of its elastic constants at 0 K, a strain lowered the structure's energy, so it came out mechanically unstable. These values are for it undistorted.", "Through its 6 Se, Ba shares edges with 4 Ba, and corners with 4 Ba (Ba–Se–Ba 176°). That count leaves out Au.", "Learned potentials relaxed some other structures of this formula and put them higher, and DFT didn't calculate them. The nearest are in space groups Pnma and I4/mmm, and are estimated to lie about 85 and 200 meV per atom higher.", "The relaxed crystal is itself among the listed phases, one built by analogy with a form of BaAu₂S₂.", "No moments survive from a start with parallel spins.", "The band gap is direct, at the zone-boundary point k = (0, 0, 1). Here k is in the reciprocal axes of the conventional cell."]}, "run_times": {"relaxation_and_ground_state": ["Our DFT code, r²SCAN+rVV10 single point, 3 runs (10 atoms): from 6 s (3×3×3 k-mesh) to 18 s (32 k-points, spin-polarised) on 4 vCPUs (AMD EPYC), summing to 40 s.", "Our DFT code, r²SCAN+rVV10 relaxation (10 atoms, 32 k-points, 5 steps): 16 s on 4 vCPUs (AMD EPYC).", "Our DFT code, r²SCAN+rVV10 single point with band energies, 2 runs (10 atoms, 32 k-points): 10 s (bands at 3 k-points) and 19 s (bands at 40 k-points) on 4 vCPUs (AMD EPYC).", "Our DFT code, r²SCAN+rVV10+SOC single point with band energies (10 atoms, 3×3×3 k-mesh, bands at 8 k-points): 9 s on 16 vCPUs (AMD EPYC).", "Together these used 8.1 vCPU-minutes."]}}